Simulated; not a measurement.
{"formula": "Sr3B2N4", "space_group": "Immm", "property": "relaxed structure and formation energy", "method": {"name": "r²SCAN", "program": "dft", "known_error": "On compounds other than oxides and halides in our tests, it missed measured formation enthalpies by 0.06 eV per atom and volumes by 1.6% on average. Its competing phases and elements may have used any of our builds. Put on one zero, their energies agreed within 0.13 meV per atom in nine of ten, but about one magnetic run in fifty ended in another state."}, "notes": ["A learned potential took the relaxation's first steps, and DFT finished it. No distortion of lower symmetry was looked for, except any that an order of spins or orbitals brings, so the crystal may be unstable against one.", "The hull is built from a list of measured and predicted phases of these elements, in the same method. Most of those were relaxed by a learned potential and then loosely by DFT, which in a few left the potential's cell as it was.", "A label such as Sr1 counts that element's sites, in the structure's order.", "The formation energy is relative to fcc Sr (ferromagnetic in r²SCAN, unlike the real metal; the moments lower that metal by about 8 meV per Sr atom), α-rhombohedral B and N₂ molecules.", "The gap in r²SCAN is typically 20 to 30% too narrow, by our tests."], "values": {"formation_energy_eV_per_atom": -1.236, "energy_above_hull_meV_per_atom": 52, "cohesive_energy_eV_per_atom": 5.34, "band_gap_eV": 1.83, "gap_is_direct": false, "least_direct_gap_eV": 2.08, "density_g_per_cm3": 3.92, "volume_Å3_per_atom": 16.04, "magnetic_order": "none", "dimensions_of_bonding": 3, "is_polar": false, "nearest_neighbours_Å": {"B–N": 1.34, "Sr–N": 2.65, "Sr–B": 2.68}, "neighbours": {"Sr1": "4 B at 2.68 Å and 8 N at 2.88 Å", "Sr2": "6 N (2 at 2.65 and 4 at 2.70 Å) [SrN₆ trigonal prism]", "B": "2 N at 1.34 Å (164° apart) and 2 Sr at 2.68 Å", "N": "1 B at 1.34 Å and 5 Sr (1 at 2.65, 2 at 2.70 and 2 at 2.88 Å)"}, "shortest_distances_of_other_pairs_Å": {"Sr–Sr": 3.79}, "lowest_mixture_of_other_formulas": [{"formula": "Sr3BN3", "space_group": "P4/mmm", "share_of_atoms": 0.778, "formation_energy_eV_per_atom": -1.109, "structure_is_by_analogy": true}, {"formula": "BN", "space_group": "P6_3/mmc", "share_of_atoms": 0.222, "formation_energy_eV_per_atom": -1.379, "structure_is_from": "the Materials Project"}], "energy_above_that_mixture_meV_per_atom": -67}, "measured": ["Measured on Sr3B2N4 (α, cubic, Im-3m): density 3.8 g/cm³ (calculated from X-ray cell)."], "structure": {"cell": {"a": 3.79, "b": 6.805, "c": 11.191}, "sites": [["Sr", "2a", 0, 0, 0], ["Sr", "4j", 0.5, 0, 0.2989], ["B", "4h", 0, 0.2206, 0.5], ["N", "8l", 0, 0.2477, 0.3815]], "relaxed_in": "r²SCAN", "before_relaxation": {"source": "a calculated one from the Open Quantum Materials Database", "space_group": "Immm", "cell": {"a": 3.785, "b": 6.774, "c": 11.197}, "sites": [["Sr", "2a", 0, 0, 0], ["Sr", "4j", 0.5, 0, 0.2989], ["B", "4h", 0, 0.2207, 0.5], ["N", "8l", 0, 0.2476, 0.3809]]}}, "notes_on_the_results": {"notes": ["Through its 8 N, Sr1 shares faces with 2 Sr, edges with 8 Sr, and corners with 8 Sr. Through its 6 N, Sr2 shares edges with 10 Sr, and corners with 4 Sr (Sr–N–Sr 173°). That count leaves out B.", "The crystal lies 52 meV per atom above another structure of this formula, one from OQMD in space group P2_12_12_1. That structure has a formation energy of −1.288 eV per atom and 16.3 Å³ per atom, and is listed with 36 atoms in its primitive cell. On its own mesh of k-points, that structure's gap is 3.3 eV in r²SCAN.", "No moments survive from a start with parallel spins.", "The band gap is indirect, from a point near k = (0.22, 0, 1) to Γ. The least direct gap lies at Γ. Here k is in the reciprocal axes of the conventional cell."]}, "run_times": {"relaxation_and_ground_state": ["The learned potential PET-MAD, first guess at the structure, which DFT may not use (9 atoms): 15 s on 4 vCPUs (AMD EPYC).", "r²SCAN single point, 2 runs (9 atoms): 10 s (72 k-points, spin-polarised) and 11 s (300 k-points) on 4 vCPUs (AMD EPYC).", "r²SCAN relaxation (9 atoms, 72 k-points, 6 steps): 11 s on 4 vCPUs (AMD EPYC).", "r²SCAN single point with band energies, 3 runs (9 atoms, 72 k-points): from 7 s (bands at 19 k-points) to 13 s (bands at 97 k-points) on 4 vCPUs (AMD EPYC), summing to 28 s.", "Together these used 5.0 vCPU-minutes."]}}